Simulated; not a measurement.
{"formula": "MgH2", "space_group": "Pnma", "property": "relaxed structure and formation energy", "method": {"name": "r²SCAN", "program": "dft", "known_error": "On compounds other than oxides and halides in our tests, it missed measured formation enthalpies by 0.06 eV per atom and volumes by 1.6% on average. Its competing phases and elements may have used any of our builds. Put on one zero, their energies agreed within 0.13 meV per atom in nine of ten, but about one magnetic run in fifty ended in another state."}, "notes": ["A learned potential took the relaxation's first steps, and DFT finished it. No distortion of lower symmetry was looked for, except any that an order of spins or orbitals brings, so the crystal may be unstable against one.", "The hull is built from a list of measured and predicted phases of these elements, in the same method. Most of those were relaxed by a learned potential and then loosely by DFT, which in a few left the potential's cell as it was.", "The formation energy leaves out zero-point energy, which matters with so much hydrogen.", "A label such as H1 counts that element's sites, in the structure's order.", "The formation energy is relative to hcp Mg and H₂ molecules.", "The gap in r²SCAN is typically 20 to 30% too narrow, by our tests."], "values": {"formation_energy_eV_per_atom": -0.171, "energy_above_hull_meV_per_atom": 95, "cohesive_energy_eV_per_atom": 2.3, "band_gap_eV": 2.47, "gap_is_direct": false, "least_direct_gap_eV": 4.0, "density_g_per_cm3": 1.79, "volume_Å3_per_atom": 8.15, "magnetic_order": "none", "dimensions_of_bonding": 3, "is_polar": false, "nearest_neighbours_Å": {"Mg–H": 1.97}, "neighbours": {"Mg": "9 H (7 at 1.97 to 2.14 and 2 at 2.42 Å)", "H1": "4 Mg (2 at 1.97, 1 at 2.02 and 1 at 2.03 Å)", "H2": "5 Mg (1 at 2.00, 2 at 2.14 and 2 at 2.42 Å)"}, "shortest_distances_of_other_pairs_Å": {"Mg–Mg": 3.12}, "lowest_mixture_of_other_formulas": [{"formula": "H2", "share_of_atoms": 0.667}, {"formula": "Mg", "share_of_atoms": 0.333}], "energy_above_that_mixture_meV_per_atom": -171}, "measured": ["Measured on MgH2 (P42/mnm): cohesive energy 658.3 kJ/mol (enthalpy of atomisation at 298 K).", "Measured on MgH2 (P42/mnm): cohesive energy 658.3 kJ/mol (298 K).", "Measured on MgH2 (P42/mnm): cohesive energy 2.27 eV per atom.", "Measured on MgH2 (P42/mnm): density 1.45 g/cm³.", "Measured on MgH2 (tetragonal, P42/mnm): density 1.45 g/cm³ (298 K).", "Measured on MgH2 (P42/mnm): density 1.38 g/cm³.", "Measured on MgH2 (P42/mnm): formation enthalpy -75.3 kJ/mol, or -0.26 eV/atom (298.15 K).", "Measured on MgH2 (P42/mnm): formation enthalpy -74.7 kJ/mol (from hydrogen absorption/desorption, DSC and Sieverts).", "Measured on MgH2 (rutile, P42/mnm): formation enthalpy -75.3 kJ/mol, or -0.26 eV/atom.", "Measured on MgH2 (P42/mnm): volume 10.27 Å³/atom (diffraction)."], "structure": {"cell": {"a": 5.241, "b": 3.117, "c": 5.987}, "sites": [["Mg", "4c", 0.2482, 0.25, 0.1012], ["H", "4c", 0.3615, 0.25, 0.4233], ["H", "4c", 0.4806, 0.25, 0.8358]], "relaxed_in": "r²SCAN", "before_relaxation": {"source": "a calculated one from the Materials Project", "space_group": "Pnma", "cell": {"a": 5.301, "b": 3.113, "c": 5.997}, "sites": [["Mg", "4c", 0.2485, 0.25, 0.1033], ["H", "4c", 0.3609, 0.25, 0.4253], ["H", "4c", 0.4774, 0.25, 0.8331]]}}, "notes_on_the_results": {"notes": ["Through its 9 H, Mg shares faces with 4 Mg, edges with 8 Mg, and corners with 4 Mg.", "The crystal lies 95 meV per atom above another structure of this formula, a measured one (COD 4124639) in space group P4_2/mnm. That structure has a formation energy of −0.265 eV per atom and 10.0 Å³ per atom, and is listed with 6 atoms in its primitive cell. On its own mesh of k-points, that structure's gap is 4.5 eV in r²SCAN.", "No moments survive from a start with parallel spins.", "The band gap is indirect, from a point near k = (0.38, 0, 0) to a point near k = (0.48, 0.42, 0). The least direct gap lies at a point near k = (0, 0.16, 0.31). Here k is in the reciprocal axes of the conventional cell."]}, "run_times": {"relaxation_and_ground_state": ["The learned potential PET-MAD, first guess at the structure, which DFT may not use (12 atoms): 16 s on 4 vCPUs (Intel Xeon).", "r²SCAN single point, 2 runs (12 atoms): 8 s (90 k-points, spin-polarised) and 8 s (400 k-points) on 4 vCPUs (Intel Xeon).", "r²SCAN relaxation (12 atoms, 90 k-points, 6 steps): 9 s on 4 vCPUs (Intel Xeon).", "r²SCAN single point with band energies, 4 runs (12 atoms, 90 k-points): from 7 s (bands at 137 k-points) to 10 s (bands at 42 k-points) on 4 vCPUs (Intel Xeon), summing to 34 s.", "Together these used 5.0 vCPU-minutes."]}}